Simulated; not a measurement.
{"material": "amorphous Ni₅₄Ti₂₇Zr₁₉", "nominal_atomic_percent": {"Ni": 54.0, "Ti": 27.0, "Zr": 19.0}, "how_its_cells_were_made": "The learned potential PET-MAD-S 1.6 cooled 6 melts of about 100 atoms (starting temperature 1800 to 1900 K) at 14 to 15 K/ps, with its pressure corrected to DFT's, to 45% of their starting temperature, and then to 300 K in a few ps. VASP, in r²SCAN at one k-point, without spin, then relaxed each glass's atoms and volume at 0 K. So fast a quench leaves more disorder than a real glass has, and the composition may really crystallise or unmix.", "cell": "Number 1 of 6. One cell's values scatter about the glass's.", "atoms_in_the_cell": {"Ni": 54, "Ti": 27, "Zr": 19}, "structure": {"method": "A learned potential's quench, relaxed in r²SCAN by VASP.", "cubic_cell_side_angstrom": 11.3, "positions_angstrom": {"Ni": [[6.31, 7.9, 9.09], [8.7, 3.31, 0.54], [5.23, 9.69, 1.89], [10.42, 4.02, 7.41], [8.01, 4.62, 8.18], [9.95, 5.42, 0.96], [4.97, 9.81, 7.84], [8.85, 7.58, 0.45], [3.47, 0.22, 3.43], [8.29, 0.31, 8.88], [2.13, 7.26, 10.52], [3.69, 6.22, 7.14], [1.06, 2.56, 7.24], [6.36, 9.84, 5.78], [9.78, 9.22, 3.34], [4.17, 11.02, 5.82], [5.84, 5.29, 6.19], [10.65, 6.71, 4.43], [6.63, 6.23, 4.11], [3.41, 5.28, 1.96], [5.0, 1.57, 10.87], [10.23, 0.27, 2.3], [5.67, 4.97, 2.1], [1.43, 1.02, 9.44], [7.52, 1.95, 5.13], [3.95, 7.76, 8.94], [5.03, 4.11, 11.19], [1.49, 5.86, 3.3], [4.02, 8.79, 11.2], [8.46, 6.95, 9.36], [9.61, 0.18, 6.92], [1.62, 3.67, 2.34], [8.01, 4.48, 2.64], [1.3, 6.72, 5.89], [7.63, 6.7, 7.2], [1.96, 10.39, 4.97], [1.77, 8.16, 4.07], [11.25, 2.23, 3.43], [3.25, 5.08, 9.57], [4.73, 3.16, 9.02], [6.45, 0.37, 1.06], [6.93, 8.88, 3.69], [4.57, 2.02, 5.26], [6.49, 8.16, 0.14], [8.48, 2.36, 7.4], [8.41, 9.42, 10.3], [10.95, 0.04, 4.64], [10.57, 10.6, 9.24], [0.41, 8.64, 7.79], [10.23, 9.64, 0.84], [1.69, 1.29, 1.97], [1.53, 9.18, 0.46], [0.9, 3.59, 9.44], [3.09, 3.86, 4.21]], "Ti": [[1.38, 5.33, 0.43], [6.57, 0.53, 6.98], [4.28, 9.2, 4.17], [0.46, 11.26, 11.29], [5.61, 7.38, 2.25], [6.48, 2.74, 1.35], [1.02, 10.35, 2.79], [5.67, 5.55, 8.71], [6.16, 3.2, 6.96], [0.66, 4.46, 5.44], [8.79, 2.12, 3.03], [10.13, 6.6, 7.19], [5.68, 7.75, 6.55], [8.59, 10.75, 4.87], [10.27, 2.13, 5.67], [2.92, 7.88, 1.99], [7.84, 9.64, 1.67], [5.95, 3.67, 4.13], [10.61, 4.59, 3.01], [8.43, 7.76, 5.21], [10.39, 1.84, 8.98], [2.27, 9.71, 9.48], [4.38, 6.41, 11.19], [11.02, 9.0, 5.52], [2.05, 1.65, 4.81], [8.51, 6.89, 2.69], [3.9, 2.54, 2.41]], "Zr": [[2.83, 8.71, 6.73], [8.8, 0.61, 0.08], [3.45, 11.15, 0.78], [7.17, 2.63, 9.7], [11.28, 7.55, 1.96], [11.12, 2.67, 0.7], [3.77, 0.91, 8.2], [1.3, 5.98, 8.35], [3.82, 6.23, 4.54], [6.02, 0.39, 3.6], [2.75, 2.75, 10.89], [7.29, 5.58, 0.07], [0.86, 11.29, 7.15], [3.27, 3.77, 6.91], [8.45, 9.24, 7.72], [9.99, 4.85, 9.83], [10.78, 8.06, 10.06], [5.96, 10.49, 10.06], [8.56, 4.65, 5.42]]}}, "density": {"method": "The volume that VASP's r²SCAN gave after the learned potential's quench.", "known_error": "Against 31 measured amorphous metals it was 3% high on average, and its root-mean-square error in a change was 9%.", "g_per_cm3": 7.13}, "resistivity": {"method": "Calculated by the Kubo–Greenwood formula, in r²SCAN without spin, by our plane-wave PAW DFT code, at 500 eV on a shifted 3×3×3 mesh. The formula's delta function is broadened to a half-width of 0.1 eV at 1/e of its height. The conductivity is averaged over the axes. The structure is VASP's relaxed one, with no thermal motion, so the temperature enters only by the Fermi function. Spin–orbit coupling, localisation beyond the cell, and a real sample's impurities, voids and surfaces are left out.", "known_error": "It narrowly missed our bar on 93 measured amorphous metals with under 40% of Mn, Fe and Co. It was about 10% low on average, and the root-mean-square error of the logarithm was 26% (32% among films), against 53% for one constant. By a split made afterwards, the 71 that are based on transition metals give 21% against 28%, with 83% of clearly different pairs in the right order, where our bar is 85%. All ten that measure over 300 µΩ cm came out at 0.4 to 0.7 of that. Only one of the 93 held nitrogen, and none was a boride or phosphide of an early transition metal.", "cautions": ["Some of these results are doubtful; see the notes after them."], "at_300_k_microohm_cm": 192.0, "at_other_broadenings_microohm_cm": {"0.05 eV": 200.0, "0.2 eV": 182.0, "0.4 eV": 169.0}, "notes_on_the_results": {"cautions": ["In this cell, the program found no broadening at which the conductivity is level at 300 K.", "Among the checked alloys that were calculated at 100 to 200 µΩ cm, one constant did as well as this method (22%), so a small difference from another such alloy may not be real."]}}, "density_of_states": {"method": "Our sums over the same levels, in r²SCAN without spin, by our plane-wave PAW DFT code, each broadened by exp(−x²/s²) with s = 0.15 eV, and counting both spins.", "known_error": "It wasn't checked against measurements. A measured Sommerfeld coefficient is larger than the bare one, by the electrons' coupling to vibrations and spins.", "at_the_fermi_level_per_ev_and_atom": 0.86}, "run_times": ["r²SCAN ground state and Kubo–Greenwood sums in our DFT code (100 atoms): 326 s on 16 vCPUs (AMD EPYC)."]}